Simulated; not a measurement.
{"formula": "Rh2GaSn", "space_group": "P4/mmm", "property": "optical response and colour of a metal", "method": {"name": "r²SCAN", "program": "dft", "known_error": "In our tests on 21 metals, its reflectance near 633 nm missed the measured one by 4 percentage points in the median, but by 19 to 28 in copper, TiN and AuAl₂, and in an earlier test by 38 in VN."}, "notes": ["The spectrum is that of independent particles, without local fields or spin–orbit coupling. The free electrons' damping isn't calculated, but taken as 0.1 eV. The transitions between bands are smeared by 0.1 eV, and their lifetimes, which would smooth peaks and dips, are left out.", "A reflectance is a flat surface's at normal incidence, and the colour is that of its mirror reflection in daylight. They and ε are means over polarisations. The film is free-standing and has that mean ε, and the sunlight is AM1.5G. The sphere is far smaller than the wavelength, and a value for a range is a mean over photon energy.", "The lowest plasmon is taken as the first energy at which ε₁ rises through zero with an ε₂ under 2, or under 5 if that zero is sharp. The strongest peak of energy loss can lie far higher. Over 8 eV ε₁ often grazes zero, so the plasmon can be many eV wide, and another zero could have counted. Its energy hasn't been tested against measurement."], "values": {"unscreened_plasma_energy_of_free_electrons_eV": 4.71, "least_unscreened_plasma_energy_over_polarisations_eV": 3.96, "polarisation_of_plasmon_and_onset": "along c", "lowest_plasmon_eV": 17.6, "interband_onset_eV": null, "reflectance_percent": {"450 nm": 49, "550 nm": 51, "633 nm": 51, "650 nm": 51}, "permittivity_at_633_nm": {"ε1": 1.7, "ε2": 19}, "interband_ε2": {"0.5 eV": 48, "0.75 eV": 45, "1 eV": 37, "1.25 eV": 23, "1.5 eV": 18, "2 eV": 19, "3 eV": 13, "5 eV": 6.2}, "colour_CIELAB": {"L*": 77, "a*": -2, "b*": 2, "C*": 3}, "sunlight_absorbed_by_an_opaque_piece_percent": 42, "daylight_through_a_10_nm_film_percent": 24, "width_of_hyperbolic_range_eV": 0.0, "absorption_of_a_small_sphere_in_water_um2_per_um3": {"400 to 700 nm": 16, "700 to 1350 nm": 6.1}, "mean_interband_ε2_from_800_to_2500_nm": 34}, "structure": {"cell": {"a": 3.007, "c": 6.75}, "sites": [["Rh", "2g", 0, 0, 0.2267], ["Ga", "1c", 0.5, 0.5, 0], ["Sn", "1d", 0.5, 0.5, 0.5]], "relaxed_in": "r²SCAN", "starting_structure": "a calculated one from the Alexandria database"}, "ground_state": {"method": "r²SCAN", "program": "dft", "energy_above_hull_meV_per_atom": 117, "magnetic_order": "none"}, "notes_on_the_results": {"notes": ["The free electrons' plasma energy is 4.71 eV (4.0 across c and 5.9 along c). The plasmon is given for light polarised along c, where the crystal conducts best. That polarisation's ε₁ first rises through zero at 1.52 eV, but with an ε₂ of 14 that is too damped to count as a plasmon. The lowest zero that is sharp, or has little loss, is the plasmon at 17.60 eV.", "Up to 8 eV, the mean ε₂ of the transitions between bands has local peaks of 51 at 0.6 eV and 14 at 6.2 eV. For light polarised along c, the ε₂ of the transitions between bands is already over 1 at 0.3 eV, the lowest energy that is looked at, so no onset is given. A clear window, in which it stays under 1 just above the plasmon, is looked for only where the plasmon lies under 5 eV.", "At 633 nm, depending on the polarisation, it reflects 50% across c and 54% along c, a contrast of 5 points by the unrounded values.", "Between 0.5 and 5 eV, a small sphere of it in water absorbs with its most prominent peak at 4.44 eV, where its cross-section for each volume is 40 μm² per μm³ and ε is −0.40 + 7.2i for the polarisation that absorbs most. The sphere's plasmon needs ε₁ near −3.5 and a small ε₂.", "From 2.58 eV to 3.09 eV, ε₁ is negative for one polarisation and positive for another, and that is the widest of several such stretches. But to count as hyperbolic it has to be larger in size than ε₂ in both, and no such range is 0.05 eV wide. Within that stretch it comes nearest at 2.88 eV, where ε is 2.5 + 12i across c and −6.5 + 14i along c."]}, "run_times": {"this_property": ["r²SCAN single point with independent-particle optics (4 atoms, 968 k-points, 484-point k-mesh for the optics, 61 bands, k·p interpolation between the k-points): 28 s on 4 vCPUs (AMD EPYC)."]}}